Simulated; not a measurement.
{"formula": "Rb2MnCl4", "space_group": "I4/mmm", "property": "altermagnetism and spin splitting", "method": {"name": "r²SCAN+U+rVV10 (U = 1.7 eV on Mn)", "program": "dft", "known_error": "Its classing of a given order agreed with a second analysis for all 137 antiferromagnets in our tests, so it is as sure as the calculated order and structure."}, "notes": ["In the calculated order, spins are opposed in all of the Mn–Mn pairs at 5.02 Å and in none at 7.09 Å. The real crystal's pattern can be another.", "The remaining notes are on the crystal's structure and ground state.", "In our tests on five chlorides and bromides, the gap in r²SCAN with a U was up to 1.5 eV too narrow.", "r²SCAN+U+rVV10 can choose the wrong magnetic order, or give one to a crystal that really has none."], "caution": "The crystal's structure or ground state is in some doubt; see the notes after the results.", "structure": {"cell": {"a": 5.015, "c": 16.096}, "sites": [["Rb", "4e", 0, 0, 0.3582], ["Mn", "2a", 0, 0, 0], ["Cl", "4c", 0, 0.5, 0], ["Cl", "4e", 0, 0, 0.1576]], "relaxed_in": "r²SCAN+U+rVV10 (U = 1.7 eV on Mn)", "starting_structure": "a measured one from the Crystallography Open Database"}, "values": {"is_altermagnet": false, "largest_spin_moment_within_a_sphere_μB": 4.45}, "measured": ["Measured: ordered moment 4.4 μB (tetragonal, for Mn, 4.2 K)."], "ground_state": {"method": "r²SCAN+U+rVV10", "program": "dft", "energy_above_hull_meV_per_atom": 0, "magnetic_order": "antiferromagnetic"}, "notes_on_the_results": {"notes": ["It isn't an altermagnet, since a translation takes one spin's atoms to the other's, which makes the two spins' bands the same at every k-point. None of the orders that were searched is one.", "The remaining notes are on the crystal's structure and ground state.", "Only estimates put some other structures of this formula higher, so one may still be lower. They rest on stored DFT results in the DFT code's r²SCAN+U, shifted by a fit to the scale of the DFT code's r²SCAN+U+rVV10. Only the shift depends on structures that a learned potential relaxed."]}}